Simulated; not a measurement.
{"formula": "BaSb2Se4", "space_group": "Cc", "property": "relaxed structure and formation energy", "method": {"name": "r²SCAN+rVV10", "program": "dft"}, "notes": ["The values with spin–orbit coupling rest on a further run, with no atom moved. All the others leave it out.", "The hull is built from a list of measured and predicted phases of these elements, in the same method. Most of those were relaxed by a learned potential and then loosely by DFT, which in a few left the potential's cell as it was.", "A label such as Sb1 counts that element's sites, in the structure's order.", "The formation energy is relative to bcc Ba, rhombohedral Sb and trigonal Se.", "The gap in r²SCAN+rVV10 is typically 20 to 30% too narrow, by our tests."], "caution": "Some of these results are doubtful; see the notes after them.", "values": {"formation_energy_eV_per_atom": -0.864, "energy_above_hull_meV_per_atom": 80, "cohesive_energy_eV_per_atom": 3.52, "band_gap_eV": 1.59, "gap_is_direct": false, "least_direct_gap_eV": 1.62, "density_g_per_cm3": 5.53, "volume_Å3_per_atom": 29.87, "magnetic_order": "none", "formation_energy_with_spin_orbit_eV_per_atom": -0.858, "band_gap_with_spin_orbit_eV": 1.49, "least_direct_gap_with_spin_orbit_eV": 1.56, "dimensions_of_bonding": 3, "is_polar": true, "nearest_neighbours_Å": {"Sb–Se": 2.6, "Ba–Se": 3.21}, "neighbours": {"Ba": "8 Se at 3.21 to 3.51 Å", "Sb1": "5 Se (3 at 2.63 to 2.73 and 2 at 3.11 to 3.12 Å)", "Sb2": "6 Se (3 at 2.60 to 2.70 and 3 at 3.29 to 3.57 Å) [SbSe₃ trigonal pyramid; 2 more Se at 4.09 to 4.12 Å]", "Se1": "3 Sb (2 at 2.70 and 1 at 3.48 Å, the nearest two 96° apart) and 2 Ba at 3.21 and 3.51 Å", "Se2": "2 Sb at 2.62 and 3.12 Å and 2 Ba at 3.29 and 3.44 Å", "Se3": "2 Sb at 2.63 and 2.73 Å (93° apart) and 2 Ba at 3.23 and 3.51 Å", "Se4": "3 Sb (1 at 2.60, 1 at 3.11 and 1 at 3.29 Å) and 2 Ba at 3.31 and 3.37 Å"}, "shortest_distances_of_other_pairs_Å": {"Sb–Sb": 3.89}, "lowest_mixture_of_other_formulas": [{"formula": "Ba3Sb4Se9", "space_group": "P2_1/c", "share_of_atoms": 0.762, "formation_energy_eV_per_atom": -1.124, "structure_is_by_analogy": true}, {"formula": "Sb2Se3", "space_group": "Pnma", "share_of_atoms": 0.238, "formation_energy_eV_per_atom": -0.289, "structure_is_from": "the Materials Project"}], "energy_above_that_mixture_meV_per_atom": 61}, "measured": ["Measured on BaSb2Se4 (P21/c): volume 29.31 Å³/atom (diffraction)."], "structure": {"cell": {"a": 9.149, "b": 14.2, "c": 7.637, "beta": 122.54}, "sites": [["Ba", "4a", 0, 0.1219, 0], ["Sb", "4a", -0.0184, 0.4739, 0.1887], ["Sb", "4a", 0.3086, 0.2501, 0.8432], ["Se", "4a", 0.0803, 0.2942, 0.3114], ["Se", "4a", 0.1497, 0.0911, 0.6759], ["Se", "4a", 0.2191, 0.4863, 0.0775], ["Se", "4a", 0.4159, 0.1871, 0.2125]], "relaxed_in": "r²SCAN+rVV10", "before_relaxation": {"source": "a calculated one from the Alexandria database", "space_group": "Cc", "cell": {"a": 9.331, "b": 13.665, "c": 8.22, "beta": 119.97}, "sites": [["Ba", "4a", 0, 0.1222, 0], ["Sb", "4a", 0.0175, 0.4904, 0.23], ["Sb", "4a", 0.3284, 0.2358, 0.8564], ["Se", "4a", 0.1012, 0.2796, 0.3412], ["Se", "4a", 0.2424, 0.0492, 0.7887], ["Se", "4a", 0.2516, 0.4779, 0.0862], ["Se", "4a", 0.4222, 0.1912, 0.211]]}}, "notes_on_the_results": {"notes": ["DFT reaches this structure both by itself and after a learned potential has taken the relaxation's first steps. No distortion of lower symmetry was looked for, except any that an order of spins or orbitals brings, so the crystal may be unstable against one.", "The crystal's relaxation moved far from the starting structure.", "Through its 8 Se, Ba shares faces with 2 Sb, edges with 4 Ba and 3 Sb, and corners with 10 Sb. Through its 5 Se, Sb1 shares a face with 1 Ba, edges with 1 Ba and 1 Sb, and corners with 5 Ba and 6 Sb (Sb–Se–Sb 93 to 132°). Through its 6 Se, Sb2 shares faces with 1 Ba and 2 Sb, edges with 2 Ba and 1 Sb, and corners with 5 Ba and 4 Sb (Sb–Se–Sb 94 to 132°).", "The crystal lies 80 meV per atom above another structure of this formula, a measured one (COD 7222959) in space group P2_1/c. That structure has a formation energy of −0.944 eV per atom and 29.6 Å³ per atom, and is listed with 56 atoms in its primitive cell. On its own mesh of k-points, that structure's gap is 1.3 eV in r²SCAN+rVV10.", "No moments survive from a start with parallel spins.", "The band gap is indirect, from a point near k = (0.56, 0.11, −0.05) to the zone-boundary point k = (0.5, 0.5, 0). At their nearest, the two edges' k-points lie 0.18 Å⁻¹ apart. The least direct gap lies at the zone-boundary point k = (0.5, 0.5, 0). Here k is in the reciprocal axes of the conventional cell."], "on_the_method": {"known_error": "On compounds with a large volume per atom in our tests, it missed measured formation enthalpies by 0.06 eV per atom and volumes by 1.7% on average. Its competing phases and elements may have used any of our builds. Put on one zero, their energies agreed within 0.13 meV per atom in nine of ten, but about one magnetic run in fifty ended in another state."}}, "run_times": {"relaxation_and_ground_state": ["The learned potential PET-MAD, first guess at the structure, which DFT may not use (14 atoms): 14 s on 4 vCPUs (AMD EPYC).", "r²SCAN+rVV10 single point, 2 runs (14 atoms): 12 s (16 k-points) and 57 s (3×3×3 k-mesh, spin-polarised) on 4 vCPUs (Intel Xeon).", "r²SCAN+rVV10 single point, 2 runs (14 atoms): 8 s (96 k-points) and 9 s (3×3×3 k-mesh, spin-polarised) on 16 vCPUs (AMD EPYC).", "r²SCAN+rVV10 relaxation, 3 runs (14 atoms): from 8 s (16 k-points, 2 steps) to 42 s (3×3×3 k-mesh, 10 steps) on 16 vCPUs (Intel Xeon), summing to 88 s.", "r²SCAN+rVV10 single point with band energies, 3 runs (14 atoms, 3×3×3 k-mesh): from 6 s (bands at 26 k-points) to 37 s (bands at 82 k-points) on 16 vCPUs, summing to 61 s.", "r²SCAN+rVV10 single point with band energies (14 atoms, 3×3×3 k-mesh, bands at 15 k-points): 54 s on 4 vCPUs (Intel Xeon).", "r²SCAN+rVV10+SOC single point with band energies (14 atoms, 16 k-points, bands at 12 k-points): 30 s on 16 vCPUs (Intel Xeon).", "Together these used 61 vCPU-minutes."]}}